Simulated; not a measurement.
{"formula": "Tl2Pu3TeO12", "space_group": "P-1", "property": "Bader charges", "method": {"name": "r²SCAN+U (U = 1 eV on Pu), with Bader's analysis of the density", "program": "our DFT code", "known_error": "In our tests on over 100 crystals, our DFT code's and VASP's mean charges of an element differed by 0.01 e in the median, and by about 0.3 e at most, in perchlorates, where our DFT code's match a calculation with all the electrons."}, "notes": ["Sites are numbered by element in the order of the structure's list, and are given only where an element's atoms differ by 0.05 e or more.", "A Bader charge is not an oxidation state: in a salt it's usually smaller, and in an alloy it also counts how the atoms share the space.", "Our own script averages the atoms' charges, and gives any maximum of the density on a bond between two like atoms of a non-metal or metalloid to those atoms.", "The values leave out spin–orbit coupling.", "The remaining notes are on the crystal's structure and ground state.", "r²SCAN+U can choose the wrong magnetic order, or give one to a crystal that really has none.", "With a U, an order of the f orbitals can distort a crystal far more than it really does."], "caution": "The crystal's structure or ground state is in some doubt; see the notes after the results.", "structure": {"cell": {"a": 7.746, "b": 7.802, "c": 7.823, "alpha": 60.8, "beta": 61.39, "gamma": 61.87}, "sites": [["Tl", "2i", 0.2219, 0.7018, 0.4448], ["Pu", "1a", 0, 0, 0], ["Pu", "1e", 0.5, 0.5, 0], ["Pu", "1f", 0.5, 0, 0.5], ["Te", "1d", 0.5, 0, 0], ["O", "2i", 0.1536, 0.7181, 0.0713], ["O", "2i", 0.2111, 0.0527, 0.0748], ["O", "2i", 0.2228, 0.0566, 0.6481], ["O", "2i", 0.4419, 0.3399, 0.288], ["O", "2i", 0.4483, 0.9474, 0.2907], ["O", "2i", 0.462, 0.2876, 0.918]], "relaxed_in": "r²SCAN+U (U = 1 eV on Pu)", "starting_structure": "a calculated one from the Alexandria database"}, "values": {"mean_charges_e": {"Tl": 0.8, "Pu": 2.66, "Te": 3.44, "O": -1.09}, "charges_of_unlike_sites_e": {"Pu1": 2.6, "Pu2": 2.63, "Pu3": 2.76, "O1": -1.0, "O2": -1.21, "O3": -0.93, "O4": -1.02, "O5": -1.16, "O6": -1.21}, "mean_basin_volumes_Å3": {"Tl": 36.0, "Pu": 15.3, "Te": 8.6, "O": 16.2}}, "ground_state": {"method": "r²SCAN+U", "program": "our DFT code", "energy_above_hull_meV_per_atom": 191, "magnetic_order": "ferromagnetic", "kind_of_order_is_decided_in_this_method": false}, "notes_on_the_results": {"notes": ["The basins leave out 7% of the cell, where the density is under 0.001 electrons per bohr³.", "The remaining notes are on the crystal's structure and ground state.", "The crystal's relaxation moved far from the starting structure.", "The crystal's relaxation began in space group R-3m with 18 atoms in the primitive cell, and didn't keep that symmetry.", "The ground state's moments on plutonium are the spins alone, without the orbital moments that spin–orbit coupling brings. The real moments on plutonium, and their order, may be quite different, or they may vanish.", "The magnetic order is undecided, since the lowest states are too close to rank with confidence.", "The gap depends on the order: in r²SCAN+U and on the same k-points, another state, with opposed spins and no net moment, has a gap that is 0.10 eV wider."]}, "run_times": {"this_property": ["Our DFT code, r²SCAN+U single point with Bader charges (18 atoms, 144 k-points, spin-polarised): 3.5 min on 16 vCPUs (Intel Xeon)."]}}